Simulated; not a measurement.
{"formula": "CdNiF4", "space_group": "Cmmm", "property": "orbital make-up of the electronic states", "method": {"name": "r²SCAN+U (U = 2.4 eV on Ni), with Löwdin's projections of the states", "program": "our DFT code", "known_error": "In our tests on eleven compounds of Cr to Ni, VASP's U, which acts on other orbitals than our DFT code's, gave the d states 1 to 9 points more of the valence edge, in one made the lowest empty state another band's, and moved the d states' centre up by up to 0.4 eV and the anion's p down by up to 0.6 in the five where those were compared, while another choice of orbitals often changes a share by 10 to 60% of itself."}, "notes": ["Our DFT code projects the states on free atoms' orbitals, made orthogonal by Löwdin's method, and our own script averages over energy, so counts and shares are approximate.", "A shell's centre is the mean energy of the middle 80% of its filled states, over all its element's atoms, and its marks are the means around their 10% and 90% points. Its count includes its share of the bonds, so a formally empty shell has one too.", "What a shell has below the lowest energy that is counted, as in the 2s bands of N, O and F, is left out, so its count can be short.", "In our tests against measurement (in arXiv:1505.05245 and arXiv:2007.11150), r²SCAN put the d states of Zn and Cd 1.6 to 3.2 eV too high.", "Energies are from the valence-band top, and states are counted down to −12 eV, or −17 for Cd 4d. A shell may have gaps between its marks, so its centre is a mean and needn't be a level. Weight in a distant band can pull a mark far out, and the centre too.", "The U lowers the filled states of the shell that it acts on and raises the empty ones, so these figures depend on its size.", "The shares of the highest filled and the lowest empty state are means over any states that are degenerate with them. Those within 0.3 eV can differ, since a flatter band nearby can outweigh that state.", "The remaining notes are on the crystal's structure and ground state.", "In our tests on five chlorides and bromides, the gap in r²SCAN with a U was up to 1.5 eV too narrow. We have tested no fluoride, whose gap may be several eV too narrow.", "r²SCAN+U can choose the wrong magnetic order, or give one to a crystal that really has none."], "caution": "Some of these results are doubtful; see the notes after them.", "values": {"filled_shells": {"Cd 4d": {"electrons_per_atom": 9.9, "centre_eV": -5.62, "lower_mark_eV": -6.4, "upper_mark_eV": -2.9}, "Ni 3d": {"electrons_per_atom": 8.1, "centre_eV": -1.78, "lower_mark_eV": -4.6, "upper_mark_eV": -0.4}, "F 2p": {"electrons_per_atom": 5.8, "centre_eV": -2.96, "lower_mark_eV": -5.3, "upper_mark_eV": -1.2}}, "shares_within_0.3_eV_of_the_valence_band_top_percent": {"F 2p": 47, "Ni 3d": 46, "Cd 4d": 5, "the rest": 1}, "shares_within_0.3_eV_of_the_conduction_band_bottom_percent": {"F 2p": 4, "the rest": 96}, "shares_of_the_highest_filled_state_percent": {"F 2p": 50, "Ni 3d": 44, "Cd 4d": 6, "the rest": 1}, "shares_of_the_lowest_empty_state_percent": {"F 2p": 2, "the rest": 98}}, "structure": {"cell": {"a": 6.95, "b": 6.978, "c": 3.252}, "sites": [["Cd", "2a", 0, 0, 0], ["Ni", "2c", 0.5, 0, 0.5], ["F", "4h", 0.2153, 0, 0.5], ["F", "4i", 0, 0.3195, 0]], "relaxed_in": "r²SCAN+U (U = 2.4 eV on Ni)", "starting_structure": "a calculated one from the Alexandria database"}, "ground_state": {"method": "r²SCAN+U", "program": "our DFT code", "energy_above_hull_meV_per_atom": 49, "magnetic_order": "antiferromagnetic"}, "notes_on_the_results": {"notes": ["The rest of the states lies in shells that aren't named, such as most elements' outer s, or in no orbital, as between the atoms. At the conduction-band bottom it is so large that the named shells are a poor description. Most metals' empty p shells aren't projected on, so their neighbours' counts and shares take in part of that weight."]}, "run_times": {"this_property": ["Our DFT code, r²SCAN+U single point with density of states (12 atoms, 5×5×5 k-mesh, 1,100-point k-mesh for the density of states, spin-polarised): 61 s on 16 vCPUs (Intel Xeon)."]}}